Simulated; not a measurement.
{"formula": "C3H13Cl2N3OPt", "space_group": "P-1", "property": "spin–orbit splittings at the band edges", "method": {"name": "r²SCAN with spin–orbit coupling", "program": "dft", "known_error": "In our tests on 11 semiconductors with no atom heavier than tellurium, r²SCAN's split-off energies were typically 5% under the measured ones (in Carrier and Wei, arXiv:cond-mat/0403409), while its gaps are usually too narrow, and its spin splittings have had only one test against measurement (Sakano et al., arXiv:1205.3005)."}, "notes": ["The bands, and so the gap, were made self-consistent with spin–orbit coupling, with no atom moved.", "The crystal has an inversion, which with time reversal keeps every level twofold, so no band's spins are split.", "Coordinates of k are in the reciprocal axes of the conventional cell.", "The remaining notes are on the crystal's structure and ground state.", "In a crystal of molecules, the gap in r²SCAN+rVV10 was typically 35 to 45% narrower than by G₀W₀ in our tests."], "structure": {"cell": {"a": 6.196, "b": 6.629, "c": 11.42, "alpha": 105.38, "beta": 96, "gamma": 97.48}, "sites": [["N", "2i", 0.0437, 0.2497, 0.4969], ["N", "2i", 0.2467, 0.7001, 0.8978], ["N", "2i", 0.4372, 0.8546, 0.1582], ["H", "2i", 0.0627, 0.178, 0.3135], ["H", "2i", 0.1014, 0.8391, 0.3617], ["H", "2i", -0.0021, 0.5674, 0.3305], ["H", "2i", 0.1428, 0.7939, 0.9398], ["H", "2i", 0.1751, 0.5462, 0.8848], ["H", "2i", 0.2442, 0.6789, 0.4355], ["H", "2i", 0.2579, 0.7267, 0.814], ["H", "2i", 0.3123, 0.1361, 0.5707], ["H", "2i", 0.3105, 0.9361, 0.15], ["H", "2i", 0.352, 0.4142, 0.5894], ["H", "2i", 0.3548, 0.2348, 0.4428], ["H", "2i", 0.3831, 0.725, 0.1864], ["H", "2i", 0.4411, 0.0456, 0.7768], ["Pt", "2i", 0.4464, 0.2486, 0.0048], ["C", "2i", 0.0526, 0.7948, 0.6192], ["C", "2i", 0.0831, 0.7069, 0.4022], ["C", "2i", 0.2794, 0.259, 0.5266], ["O", "2i", 0.2518, 0.8029, 0.6514], ["Cl", "2i", 0.0981, 0.1922, 0.8921], ["Cl", "2i", 0.3171, 0.3678, 0.1904]], "relaxed_in": "r²SCAN+rVV10", "starting_structure": "a measured one from the Crystallography Open Database"}, "values": {"r²SCAN_gap_without_the_coupling_eV": 2.23, "r²SCAN_gap_with_the_coupling_eV": 2.13, "valence_top_at": "near k = (0.42, 0, −0.5)", "conduction_bottom_at": "near k = (0.51, −0.39, 0.23)", "valence_spin_splitting_meV": 0, "valence_spin_splitting_coefficient_α_eV_Å": 0, "conduction_spin_splitting_meV": 0, "conduction_spin_splitting_coefficient_α_eV_Å": 0}, "ground_state": {"method": "r²SCAN+rVV10", "program": "dft", "energy_above_hull_meV_per_atom": 129, "magnetic_order": "none"}, "notes_on_the_results": {"notes": ["Without the coupling, neither edge is a threefold level that lies clear of the other bands, so no split-off energy is given."]}, "run_times": {"this_property": ["r²SCAN single point, 2 runs (46 atoms): 9 s (24 k-points) and 26 s (108 k-points) on 16 vCPUs (Intel Xeon).", "r²SCAN single point with band energies, 3 runs (46 atoms, 24 k-points): from 15 s (bands at 15 k-points) to 25 s (bands at 110 k-points) on 16 vCPUs (Intel Xeon), summing to 64 s.", "r²SCAN+SOC single point with band energies (46 atoms, 24 k-points, with a search for the band edges over many further k-points): 30 s on 16 vCPUs (Intel Xeon).", "Together these used 34 vCPU-minutes."]}}